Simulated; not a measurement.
{"formula": "Y6PdTe2", "space_group": "P-62m", "property": "a calculation that gave no result", "of": {"calculation": "magnetocrystalline anisotropy", "settings": {"functional": "r2SCAN", "self-consistent": false}}, "method": {"name": "magnetocrystalline anisotropy, for the crystal as relaxed in r²SCAN+rVV10", "program": "dft"}, "caution": "The crystal's structure or ground state is in some doubt; see the notes after the results.", "structure": {"cell": {"a": 8.401, "c": 3.977}, "sites": [["Y", "3f", 0.4023, 0, 0], ["Y", "3g", 0.7544, 0, 0.5], ["Pd", "1a", 0, 0, 0], ["Te", "2d", "1/3", "2/3", 0.5]], "relaxed_in": "r²SCAN+rVV10", "starting_structure": "a calculated one from the Alexandria database"}, "ground_state": {"method": "r²SCAN+rVV10", "program": "dft", "energy_above_hull_meV_per_atom": 22, "magnetic_order": "ferromagnetic", "kind_of_order_is_decided_in_this_method": false}, "notes_on_the_results": {"notes": ["The anisotropy is not settled, since the spins' response to spin–orbit coupling could not be solved.", "The remaining notes are on the crystal's structure and ground state.", "Another structure of this formula, one from the Materials Project in space group Pnma, lies 20 meV per atom below the crystal.", "The magnetic order is undecided, since the lowest states are too close to rank with confidence. DFT often gives a metal weak moments that the real one lacks, so this one's may not be real.", "In its magnetic order, a distortion strains the crystal by up to 0.4% and shifts atoms by up to 0.01 Å, which is averaged out in the structure that is given."]}, "run_times": {"this_calculation": ["r²SCAN single point with force-theorem magnetic anisotropy, stopped by an error (9 atoms, 150 k-points, spin-polarised): 86 s on 16 vCPUs (AMD EPYC)."]}}